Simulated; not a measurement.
{"formula": "W3MoS8", "space_group": "P-6m2", "property": "Bader charges", "method": {"name": "r²SCAN+rVV10, with Bader's analysis of the density", "program": "our DFT code", "known_error": "In our tests on over 100 crystals, our DFT code's and VASP's mean charges of an element differed by 0.01 e in the median, and by about 0.3 e at most, in perchlorates, where our DFT code's match a calculation with all the electrons."}, "notes": ["Sites are numbered by element in the order of the structure's list, and are given only where an element's atoms differ by 0.05 e or more.", "A Bader charge is not an oxidation state: in a salt it's usually smaller, and in an alloy it also counts how the atoms share the space.", "Our own script averages the atoms' charges, and gives any maximum of the density on a bond between two like atoms of a non-metal or metalloid to those atoms.", "The values leave out spin–orbit coupling."], "caution": "The crystal's structure or ground state is in some doubt; see the notes after the results.", "values": {"mean_charges_e": {"W": 1.45, "Mo": 1.31, "S": -0.71}, "charges_of_unlike_sites_e": {"S1": -0.73, "S2": -0.73, "S3": -0.73, "S4": -0.66}, "mean_basin_volumes_Å3": {"W": 12.7, "Mo": 12.4, "S": 20.9}}, "structure": {"cell": {"a": 3.171, "c": 24.954}, "sites": [["W", "1a", 0, 0, 0], ["W", "2h", "1/3", "2/3", 0.2503], ["Mo", "1b", 0, 0, 0.5], ["S", "2g", 0, 0, 0.1876], ["S", "2g", 0, 0, 0.3129], ["S", "2h", "1/3", "2/3", 0.0626], ["S", "2h", "1/3", "2/3", 0.4376]], "relaxed_in": "r²SCAN+rVV10", "starting_structure": "a calculated one from the Alexandria database"}, "ground_state": {"method": "r²SCAN+rVV10", "program": "our DFT code", "energy_above_hull_meV_per_atom": 0, "magnetic_order": "none"}, "notes_on_the_results": {"notes": ["The remaining notes are on the crystal's structure and ground state.", "The crystal's relaxation began in space group P3m1 with 12 atoms in the primitive cell, and ended within 0.03 Å of the higher symmetry of space group P-6m2.", "At its size, the gap in r²SCAN+rVV10 is typically 20 to 40% too narrow, by our tests, and can be under half the real one."]}, "run_times": {"this_property": ["Our DFT code, r²SCAN+rVV10 single point with Bader charges (12 atoms, 288 k-points): 37 s on 4 vCPUs (Intel Xeon)."]}}